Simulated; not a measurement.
{"formula": "Pb9TiO11", "space_group": "P4", "property": "orbital make-up of the electronic states", "method": {"name": "r²SCAN+rVV10, with Löwdin's projections of the states", "program": "our DFT code", "known_error": "In our tests on 61 crystals, our DFT code and VASP agreed within 0.05 eV on a centre and 1 point on a share nine times in ten, but another choice of orbitals often changes a share by 10 to 60% of itself, and typically moves a centre by 0.1 eV, or by 0.3 for an early metal's d and 0.7 for a metal's p."}, "notes": ["Our DFT code projects the states on free atoms' orbitals, made orthogonal by Löwdin's method, and our own script averages over energy, so counts and shares are approximate.", "A shell's centre is the mean energy of the middle 80% of its filled states, over all its element's atoms, and its marks are the means around their 10% and 90% points. Its count includes its share of the bonds, so a formally empty shell has one too.", "What a shell has below the lowest energy that is counted, as in the 2s bands of N, O and F, is left out, so its count can be short.", "Energies are from the valence-band top, and states are counted down to −12 eV, or −17 for Pb 6s. A shell may have gaps between its marks, so its centre is a mean and needn't be a level. Weight in a distant band can pull a mark far out, and the centre too.", "The shares of the highest filled and the lowest empty state are means over any states that are degenerate with them. Those within 0.3 eV can differ, since a flatter band nearby can outweigh that state.", "The rest of the states lies in shells that aren't named, such as most elements' outer s, or in no orbital, as between the atoms. Most metals' empty p shells aren't projected on, so their neighbours' counts and shares take in part of that weight.", "These states are calculated without spin–orbit coupling, which would split Pb 6p.", "The remaining notes are on the crystal's structure and ground state.", "The gap in r²SCAN+rVV10 is typically 20 to 30% too narrow, by our tests.", "With spin–orbit coupling a gap in r²SCAN+rVV10 is usually too narrow, so it needn't be nearer the real one than the gap without."], "values": {"filled_shells": {"Pb 6s": {"electrons_per_atom": 1.7, "centre_eV": -6.24, "lower_mark_eV": -8.1, "upper_mark_eV": -1.0}, "Pb 6p": {"electrons_per_atom": 1.2, "centre_eV": -2.95, "lower_mark_eV": -5.5, "upper_mark_eV": -1.0}, "Ti 3d": {"electrons_per_atom": 2.0, "centre_eV": -3.29, "lower_mark_eV": -5.6, "upper_mark_eV": -1.6}, "O 2p": {"electrons_per_atom": 4.9, "centre_eV": -2.59, "lower_mark_eV": -5.7, "upper_mark_eV": -1.0}}, "shares_within_0.3_eV_of_the_valence_band_top_percent": {"O 2p": 59, "Pb 6s": 29, "Pb 6p": 8, "Ti 3d": 1, "the rest": 3}, "shares_within_0.3_eV_of_the_conduction_band_bottom_percent": {"Pb 6p": 69, "O 2p": 7, "Ti 3d": 5, "Pb 6s": 3, "the rest": 16}, "shares_of_the_highest_filled_state_percent": {"O 2p": 57, "Pb 6s": 31, "Pb 6p": 7, "Ti 3d": 1, "the rest": 3}, "shares_of_the_lowest_empty_state_percent": {"Pb 6p": 71, "Ti 3d": 5, "O 2p": 5, "Pb 6s": 2, "the rest": 17}}, "structure": {"cell": {"a": 8.959, "c": 4.741}, "sites": [["Pb", "1a", 0, 0, 0], ["Pb", "4d", 0.1017, 0.3027, 0.5137], ["Pb", "4d", 0.1969, 0.6032, 0.0178], ["Ti", "1b", 0.5, 0.5, 0.7783], ["O", "1b", 0.5, 0.5, 0.1445], ["O", "2c", 0, 0.5, 0.7655], ["O", "4d", 0.1035, 0.8015, 0.756], ["O", "4d", 0.3024, 0.4041, 0.7497]], "relaxed_in": "r²SCAN+rVV10", "starting_structure": "a calculated one from the Alexandria database"}, "ground_state": {"method": "r²SCAN+rVV10", "program": "our DFT code", "energy_above_hull_meV_per_atom": 64, "magnetic_order": "none"}, "run_times": {"this_property": ["Our DFT code, r²SCAN+rVV10 single point with density of states (21 atoms, 54 k-points, 588-point k-mesh for the density of states): 74 s on 16 vCPUs (AMD EPYC)."]}}